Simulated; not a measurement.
{"formula": "BaCoRuO6", "space_group": "P312", "property": "refractive index and optical absorption", "method": {"name": "r²SCAN+U by independent particles, moved to HSE06's gap, without excitons, local fields, phonons or spin–orbit coupling", "program": "dft"}, "notes": ["The onsets share the error of HSE06's gap. In our one test on a magnet of a 4d or 5d metal HSE06's gap was about 2 eV wider than the measured one, and in 44 magnetic insulators of 3d metals it missed by 0.7 eV on average.", "The remaining notes are on the crystal's structure and ground state.", "r²SCAN+U can choose the wrong magnetic order, or give one to a crystal that really has none."], "caution": "Some of these results are doubtful; see the notes after them.", "values": {"refractive_index_at_long_wavelengths": 2.96, "electronic_permittivity": 8.74, "refractive_index_at_589_nm": 2.77, "refractive_index_at_589_nm_by_polarisation": {"across c": 2.9, "along c": 2.58}, "birefringence_at_long_wavelengths": 0.618, "birefringence_at_589_nm": 0.32, "abbe_number": null, "onset_of_direct_absorption_at_1_per_μm_eV": 1.5, "onset_above_band_gap_eV": 0.39, "onset_of_direct_absorption_at_10_per_μm_eV": 1.58, "direct_absorption_at_589_nm_per_μm": 30, "efficiency_of_an_ideal_solar_cell_0.5_μm_thick_by_direct_absorption_percent": 21.5}, "structure": {"cell": {"a": 5.057, "c": 5.642}, "sites": [["Ba", "1a", 0, 0, 0], ["Co", "1d", "1/3", "2/3", 0.5], ["Ru", "1f", "2/3", "1/3", 0.5], ["O", "6l", 0.0024, 0.3978, 0.6873]], "relaxed_in": "r²SCAN+U (U = 2.3 eV on Co)", "starting_structure": "a calculated one from the Alexandria database"}, "ground_state": {"method": "r²SCAN+U", "program": "dft", "energy_above_hull_meV_per_atom": 45, "magnetic_order": "antiferromagnetic"}, "notes_on_the_results": {"notes": ["The shift to HSE06's gap, of 0.75 eV, is probably set by d or f levels. It would then be false for the other transitions, and this spectrum far from the real one.", "Every transition is moved up by 0.75 eV, which makes the least direct gap 1.49 eV, as in HSE06. The band gap in HSE06 is 1.11 eV, and without phonons nothing is absorbed between the two.", "The transition across r²SCAN+U's least direct gap is weak: its Kane energy 2|p|²/m is 0.01 eV, as a mean over polarisations (0.02 across c and 0.00 along c). That is summed over the 2 transitions within about 0.03 eV of the lowest. The first transition at that point whose mean Kane energy is 1 eV or more lies 2.23 eV higher. But absorption is strong just above that gap, so the transition across the least direct gap doesn't describe the edge.", "Some polarisation reaches 1 per μm at 1.50 eV, and at 1.59 eV all of them do, a spread of 0.09 eV. By axis, it is first reached at 1.50 eV across c and 1.59 eV along c.", "Up to 8 eV, the mean ε₂, smoothed, has 6 peaks, of which the lowest in energy and the most prominent are 13 at 1.9 eV, 11 at 2.4 eV, 5.0 at 3.2 eV and 7.6 at 7.3 eV.", "Light of 589 nm lies above the direct gap, so the index there is the real part of a complex one, which we haven't tested and which can change fast with the wavelength. The mean index doesn't rise from 656 nm to 486, where it is 3.71 and 1.27, so it has no Abbe number.", "Sunlight (AM1.5G) offers 44.0 mA/cm² above the band gap of 1.11 eV, of which a film 500 nm thick on a mirror, with no reflection at its front, absorbs 28.8 by direct transitions. With only the radiative loss of a perfect absorber with that gap, a film's efficiency would be 21.5%. With so indirect a gap a real film also absorbs with a phonon's help, as silicon does, and could be far more efficient. That is as uncertain as the absorption near the edge.", "The shift exceeds the gap that it corrects, so the strength of the absorption near the edge is uncertain. Where that absorption is strong, the index is uncertain too, even at long wavelengths. In a magnet one shift for all transitions is crude, and those within an ion's own shell, which colour many such crystals, are missing.", "HSE06 can hold up moments and open a false gap in a compound of a 4d or 5d metal that is really a metal, as many ruthenates and molybdates are.", "If this gap lies between the filled and the empty d levels of Co, HSE06 may overstate it, since in pyrite it sets such levels over 1 eV farther apart than GW does (Zhang and Jiang, 2021, Front. Chem. 9, 747972). The onsets would then be too high, and the index too low.", "The remaining notes are on the crystal's structure and ground state.", "The crystal has moments on Ru, which has no U, and in our tests on such compounds the gap in r²SCAN+U was typically a third of HSE06's.", "The ground state leaves out spin–orbit coupling, which is strong on Ru, and can change or remove the moments, and with them the order and any gap."], "on_the_method": {"known_error": "In our test on pyrite, in which so large a shift was set by d levels, this method put the edge of absorption over 1 eV too high."}}, "run_times": {"this_property": ["HSE06 single point with band energies (18 atoms, 32 k-points, bands at 2 k-points, spin-polarised): 81 s on 16 vCPUs (AMD EPYC).", "r²SCAN+U single point with independent-particle optics, 2 runs (18 atoms, 256 k-points, spin-polarised): 49 s (1 k-point for the optics, 54 empty bands) and 16 min (84 empty bands) on 16 vCPUs (AMD EPYC).", "Together these used 4.8 vCPU-hours."]}}